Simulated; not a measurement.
{"formula": "Na2CuPdF8", "space_group": "Cmmm", "property": "band gap", "method": {"name": "HSE06, without phonons or spin–orbit coupling", "program": "dft", "known_error": "In our tests on 44 magnetic insulators of 3d metals, HSE06 missed the measured gap, mostly an edge of absorption, by 0.7 eV on average, and was usually too wide."}, "notes": ["Whether the gap is direct is judged in the zone of the magnetic cell, which is twice as large as the crystal's primitive cell and folds its bands.", "Excitations within a partly filled d shell can absorb light far below this gap.", "The remaining notes are on the crystal's structure and ground state.", "r²SCAN can choose the wrong magnetic order, or give one to a crystal that really has none."], "values": {"band_gap_eV": 3.66, "gap_type": "indirect", "least_direct_gap_eV": 3.75, "sizes_of_the_largest_moments_within_atomic_spheres_μB": {"Cu": 0.8}}, "structure": {"cell": {"a": 6.716, "b": 7.142, "c": 6.563}, "sites": [["Na", "4k", 0, 0, 0.2414], ["Cu", "2b", 0.5, 0, 0], ["Pd", "2c", 0.5, 0, 0.5], ["F", "4g", 0.2294, 0, 0], ["F", "4h", 0.216, 0, 0.5], ["F", "8n", 0, 0.3246, 0.2766]], "relaxed_in": "r²SCAN", "starting_structure": "a calculated one from the Alexandria database"}, "ground_state": {"method": "r²SCAN", "program": "dft", "energy_above_hull_meV_per_atom": 35, "band_gap_eV": 1.38, "magnetic_order": "antiferromagnetic"}, "run_times": {"this_property": ["HSE06 single point with band energies (24 atoms, 30 k-points, bands at 9 k-points, spin-polarised): 56 s on 16 vCPUs (Intel Xeon)."]}}